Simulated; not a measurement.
{"formula": "C2H6AlBr3Te", "space_group": "Pbcm", "property": "relaxed structure and formation energy", "method": {"name": "r²SCAN+rVV10", "program": "dft", "known_error": "On molecular and organic crystals with hydrogen in our tests, none with a Hubbard U, it put 14 formation energies 0.1 eV per atom below their measured enthalpies, and made volumes 5% too small, on average. Its competing phases and elements may have used any of our builds. Put on one zero, their energies agreed within 0.13 meV per atom in nine of ten, but about one magnetic run in fifty ended in another state."}, "notes": ["The values with spin–orbit coupling rest on a further run, with no atom moved. All the others leave it out.", "The hull is built from a list of measured and predicted phases of these elements, in the same method. Most of those were relaxed by a learned potential and then loosely by DFT, which in a few left the potential's cell as it was.", "The formation energy leaves out zero-point energy, which matters with so much hydrogen.", "The cohesive energy is relative to free atoms, and not to free molecules.", "An organic compound can lie far above the hull and still keep, since its bonds change only over high barriers.", "The groups are judged by their atoms' distances, and leave out bonds to metals.", "A label such as H1 counts that element's sites, in the structure's order.", "Our list of phases has no other structure of this formula, so none was compared.", "In a crystal of molecules, the gap in r²SCAN+rVV10 was typically 35 to 45% narrower than by G₀W₀ in our tests."], "structure": {"cell": {"a": 6.525, "b": 13.326, "c": 10.545}, "sites": [["Al", "4d", 0.0405, 0.0536, 0.25], ["C", "8e", 0.3461, 0.6464, 0.6046], ["H", "8e", 0.2685, 0.6434, 0.5135], ["H", "8e", 0.4311, 0.7161, 0.6161], ["H", "8e", 0.4442, 0.5813, 0.6173], ["Te", "4d", 0.1181, 0.8547, 0.25], ["Br", "4d", 0.3097, 0.5721, 0.25], ["Br", "8e", 0.1822, 0.1179, 0.0677]], "relaxed_in": "r²SCAN+rVV10", "before_relaxation": {"source": "a measured one from the Crystallography Open Database", "space_group": "Pbcm", "cell": {"a": 6.562, "b": 13.4, "c": 10.724}, "sites": [["Al", "4d", 0.0438, 0.0569, 0.25], ["C", "8e", 0.3463, 0.6441, 0.6056], ["H", "8e", 0.2788, 0.6453, 0.5241], ["H", "8e", 0.4305, 0.704, 0.615], ["H", "8e", 0.4326, 0.5846, 0.6116], ["Te", "4d", 0.1209, 0.8595, 0.25], ["Br", "4d", 0.303, 0.5732, 0.25], ["Br", "8e", 0.1827, 0.1201, 0.0711]]}}, "values": {"formation_energy_eV_per_atom": -0.476, "energy_above_hull_meV_per_atom": 56, "cohesive_energy_eV_per_atom": 3.56, "band_gap_eV": 3.94, "gap_is_direct": false, "least_direct_gap_eV": 4.06, "density_g_per_cm3": 3.07, "volume_Å3_per_atom": 17.63, "magnetic_order": "none", "formation_energy_with_spin_orbit_eV_per_atom": -0.473, "band_gap_with_spin_orbit_eV": 3.91, "least_direct_gap_with_spin_orbit_eV": 4.03, "covalent_groups_of_non_metals_per_formula_unit": {"C2H6Te": 1}, "dimensions_of_bonding": 0, "is_polar": false, "nearest_neighbours_Å": {"C–H": 1.09, "C–Te": 2.14, "Al–Br": 2.3}, "neighbours": {"Al": "3 Br at 2.30 Å and 1 Te at 2.70 Å [AlBr₃Te tetrahedron, angles 107 to 114°]", "C": "3 H at 1.09 Å and 1 Te at 2.14 Å", "H1, H2 and H3": "1 C at 1.09 Å", "Te": "2 C at 2.14 Å (92° apart) and 1 Al at 2.70 Å", "Br1 and Br2": "1 Al at 2.30 Å"}, "lowest_mixture_of_other_formulas": [{"formula": "CH4", "space_group": "I-43m", "share_of_atoms": 0.577, "formation_energy_eV_per_atom": -0.258, "structure_is_from": "the Materials Project"}, {"formula": "AlBr3", "space_group": "C2/m", "share_of_atoms": 0.308, "formation_energy_eV_per_atom": -1.246, "structure_is_by_analogy": true}, {"formula": "Te", "share_of_atoms": 0.077}, {"formula": "C", "share_of_atoms": 0.038}], "energy_above_that_mixture_meV_per_atom": 56}, "measured": ["Measured at 100 K: a = 6.562 Å, b = 13.400 Å and c = 10.724 Å (George et al., Dalton transactions, 2014; COD 7029110). The relaxed volume is 2.8% smaller. In the measured cell, the relaxed fractional coordinates put every atom but H within 0.07 Å of its measured place, and every H within 0.17 Å. A measured place of H is often rough, above all where it was found with X-rays, which hardly see H and put it too near the atom that it is bonded to.", "Measured: volume 18.13 Å³/atom (100 K, diffraction)."], "notes_on_the_results": {"notes": ["DFT reaches this structure both by itself and after a learned potential has taken the relaxation's first steps. No distortion of lower symmetry was looked for, except any that an order of spins or orbitals brings, so the crystal may be unstable against one.", "The strongest bonds, judged by their lengths, form separate AlC₂H₆TeBr₃ groups, and the shortest contact between those is H–H at 2.55 Å. Between atoms other than H it is C–C at 3.53 Å.", "The formation energy is relative to fcc Al, graphite, H₂ molecules, trigonal Te and solid Br₂.", "The AlBr₃ in the mixture lies 26 meV per atom below a measured form, which is in space group P2_1/c (COD 1557154).", "The relaxed crystal is itself among the listed phases, one from the Materials Project, and the Materials Project or the COD lists a sample in its space group.", "No moments survive from a start with parallel spins.", "The band gap is indirect, from the zone-boundary point k = (0.5, 0, 0) to a point near k = (0, 0, 0.43). The least direct gap lies at a point near k = (0, 0, 0.37). Here k is in the reciprocal axes of the conventional cell."]}, "run_times": {"relaxation_and_ground_state": ["The learned potential PET-MAD, first guess at the structure, which DFT may not use (52 atoms): 24 s on 4 vCPUs (AMD EPYC).", "r²SCAN+rVV10 single point, 3 runs (52 atoms, 12 k-points): from 5 s to 13 s (spin-polarised) on 16 vCPUs (AMD EPYC), summing to 27 s.", "r²SCAN+rVV10 relaxation, 4 runs (52 atoms): from 12 s (12 k-points, 6 steps) to 25 s (54 k-points, 2 steps) on 16 vCPUs, summing to 73 s.", "r²SCAN+rVV10 single point with band energies, 3 runs (52 atoms, 12 k-points): from 13 s (bands at 7 k-points) to 24 s (bands at 41 k-points) on 16 vCPUs, summing to 54 s.", "r²SCAN+rVV10+SOC single point with band energies (52 atoms, 12 k-points, bands at 14 k-points): 19 s on 16 vCPUs (AMD EPYC).", "Together these used 48 vCPU-minutes."]}}